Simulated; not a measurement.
{"formula": "Ti4RhIr", "space_group": "P4/mmm", "property": "optical response and colour of a metal", "method": {"name": "r²SCAN", "program": "dft", "known_error": "In our tests on 21 metals, its reflectance near 633 nm missed the measured one by 4 percentage points in the median, but by 19 to 28 in copper, TiN and AuAl₂, and in an earlier test by 38 in VN."}, "notes": ["The spectrum is that of independent particles, without local fields or spin–orbit coupling. The free electrons' damping isn't calculated, but taken as 0.1 eV. The transitions between bands are smeared by 0.1 eV, and their lifetimes, which would smooth peaks and dips, are left out.", "A reflectance is a flat surface's at normal incidence, and the colour is that of its mirror reflection in daylight. They and ε are means over polarisations. The film is free-standing and has that mean ε, and the sunlight is AM1.5G. The sphere is far smaller than the wavelength, and a value for a range is a mean over photon energy.", "The lowest plasmon is taken as the first energy at which ε₁ rises through zero with an ε₂ under 2, or under 5 if that zero is sharp. The strongest peak of energy loss can lie far higher. Over 8 eV ε₁ often grazes zero, so the plasmon can be many eV wide, and another zero could have counted. Its energy hasn't been tested against measurement."], "values": {"unscreened_plasma_energy_of_free_electrons_eV": 3.78, "least_unscreened_plasma_energy_over_polarisations_eV": 3.04, "polarisation_of_plasmon_and_onset": "across c", "lowest_plasmon_eV": 10.54, "interband_onset_eV": null, "reflectance_percent": {"450 nm": 55, "550 nm": 62, "633 nm": 59, "650 nm": 59}, "permittivity_at_633_nm": {"ε1": 7.8, "ε2": 34}, "interband_ε2": {"0.5 eV": 45, "0.75 eV": 48, "1 eV": 46, "1.25 eV": 35, "1.5 eV": 29, "2 eV": 34, "3 eV": 16, "5 eV": 12}, "colour_CIELAB": {"L*": 82, "a*": -3, "b*": 5, "C*": 6}, "sunlight_absorbed_by_an_opaque_piece_percent": 41, "daylight_through_a_10_nm_film_percent": 13, "width_of_hyperbolic_range_eV": 0.0, "absorption_of_a_small_sphere_in_water_um2_per_um3": {"400 to 700 nm": 11, "700 to 1350 nm": 3.6}, "mean_interband_ε2_from_800_to_2500_nm": 41}, "structure": {"cell": {"a": 3.054, "c": 9.792}, "sites": [["Ti", "2g", 0, 0, 0.3378], ["Ti", "2h", 0.5, 0.5, 0.1615], ["Rh", "1a", 0, 0, 0], ["Ir", "1d", 0.5, 0.5, 0.5]], "relaxed_in": "r²SCAN", "starting_structure": "a calculated one from the Open Quantum Materials Database"}, "ground_state": {"method": "r²SCAN", "program": "dft", "energy_above_hull_meV_per_atom": 0, "magnetic_order": "none"}, "notes_on_the_results": {"notes": ["The free electrons' plasma energy is 3.78 eV (4.1 across c and 3.0 along c). The plasmon is given for light polarised across c, where the crystal conducts best. That polarisation's ε₁ first rises through zero at 0.56 eV, but with an ε₂ of 60 that is too damped to count as a plasmon. The lowest zero that is sharp, or has little loss, is the plasmon at 10.54 eV.", "Up to 8 eV, the mean ε₂ of the transitions between bands has local peaks of 50 at 0.7 eV, 36 at 2.1 eV and 21 at 4.0 eV. For light polarised across c, the ε₂ of the transitions between bands is already over 1 at 0.3 eV, the lowest energy that is looked at, so no onset is given. A clear window, in which it stays under 1 just above the plasmon, is looked for only where the plasmon lies under 5 eV.", "The absorption of a small sphere of it in water has no strong, clear peak between 0.5 and 5 eV, but rises to 39 μm² per μm³ by 5 eV. The sphere's plasmon needs ε₁ near −3.5 and a small ε₂.", "From 2.76 eV to 3.34 eV, ε₁ is negative for one polarisation and positive for another, and that is the widest of several such stretches. But to count as hyperbolic it has to be larger in size than ε₂ in both, and no such range is 0.05 eV wide. Within that stretch it comes nearest at 2.95 eV, where ε is −2.6 + 17i across c and 2.4 + 16i along c."]}, "run_times": {"this_property": ["r²SCAN single point with independent-particle optics (6 atoms, 588 k-points, 59 empty bands): 15 min on 4 vCPUs (AMD EPYC)."]}}